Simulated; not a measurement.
{"formula": "KNa2NbBr8", "space_group": "P-1", "property": "spin–orbit splittings at the band edges", "method": {"name": "r²SCAN with spin–orbit coupling", "program": "dft", "known_error": "In our tests on 11 semiconductors with no atom heavier than tellurium, r²SCAN's split-off energies were typically 5% under the measured ones (in Carrier and Wei, arXiv:cond-mat/0403409), while its gaps are usually too narrow, and its spin splittings have had only one test against measurement (Sakano et al., arXiv:1205.3005)."}, "notes": ["The bands, and so the gap, were made self-consistent with spin–orbit coupling, with no atom moved.", "The crystal has an inversion, which with time reversal keeps every level twofold, so no band's spins are split.", "Coordinates of k are in the reciprocal axes of the conventional cell."], "caution": "The crystal's structure or ground state is in some doubt; see the notes after the results.", "values": {"r²SCAN_gap_without_the_coupling_eV": 1.02, "r²SCAN_gap_with_the_coupling_eV": 0.98, "valence_top_at": "near k = (0.04, −0.29, 0.62)", "conduction_bottom_at": "zone-boundary point k = (0, 0, 0.5)", "valence_spin_splitting_meV": 0, "valence_spin_splitting_coefficient_α_eV_Å": 0, "conduction_spin_splitting_meV": 0, "conduction_spin_splitting_coefficient_α_eV_Å": 0}, "structure": {"cell": {"a": 6.911, "b": 6.35, "c": 9.158, "alpha": 114.46, "beta": 91.17, "gamma": 99.93}, "sites": [["K", "1a", 0, 0, 0], ["Na", "2i", 0.5269, 0.2023, 0.8047], ["Nb", "1b", 0, 0, 0.5], ["Br", "2i", 0.0216, 0.6774, 0.2202], ["Br", "2i", 0.1587, 0.7836, 0.6315], ["Br", "2i", 0.3357, 0.2192, 0.4925], ["Br", "2i", 0.432, 0.2989, 0.1194]], "relaxed_in": "r²SCAN+rVV10", "starting_structure": "a calculated one from the Alexandria database"}, "ground_state": {"method": "r²SCAN+rVV10", "program": "dft", "energy_above_hull_meV_per_atom": 80, "magnetic_order": "none"}, "notes_on_the_results": {"notes": ["Without the coupling, neither edge is a threefold level that lies clear of the other bands, so no split-off energy is given.", "The remaining notes are on the crystal's structure and ground state.", "The crystal's relaxation moved far from the starting structure.", "At its size, the gap in r²SCAN+rVV10 is typically 20 to 40% too narrow, by our tests, and can be under half the real one."]}, "run_times": {"this_property": ["r²SCAN single point (12 atoms, 32 k-points): 7 s on 4 vCPUs (Intel Xeon).", "r²SCAN single point (12 atoms, 120 k-points): 11 s on 16 vCPUs (Intel Xeon).", "r²SCAN single point with band energies, 2 runs (12 atoms, 32 k-points): 9 s (bands at 38 k-points) and 16 s (bands at 105 k-points) on 16 vCPUs (Intel Xeon).", "r²SCAN single point with band energies (12 atoms, 32 k-points, bands at 15 k-points): 10 s on 4 vCPUs (Intel Xeon).", "r²SCAN+SOC single point with band energies (12 atoms, 32 k-points, with a search for the band edges over many further k-points): 22 s on 16 vCPUs (Intel Xeon).", "Together these used 17 vCPU-minutes."]}}